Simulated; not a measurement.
{"formula": "Ti4IrPd", "space_group": "P4/mmm", "property": "orbital make-up of the electronic states", "method": {"name": "r²SCAN, with Löwdin's projections of the states", "program": "our DFT code", "known_error": "In our tests on 61 crystals, our DFT code and VASP agreed within 0.05 eV on a centre and 1 point on a share nine times in ten, but another choice of orbitals often changes a share by 10 to 60% of itself, and typically moves a centre by 0.1 eV, or by 0.3 for an early metal's d and 0.7 for a metal's p."}, "notes": ["Our DFT code projects the states on free atoms' orbitals, made orthogonal by Löwdin's method, and our own script averages over energy, so counts and shares are approximate.", "A shell's centre is the mean energy of the middle 80% of its filled states, over all its element's atoms, and its marks are the means around their 10% and 90% points. Its count includes its share of the bonds, so a formally empty shell has one too.", "Energies are from the Fermi level, and states are counted down to −12 eV, or −17 for Ti 3d. A shell may have gaps between its marks, so its centre is a mean and needn't be a level. Weight in a distant band can pull a mark far out, and the centre too.", "Densities of states are of both spins, and are converged to about 5%, except beside narrow peaks and in dips. Those at the Fermi level are averaged over about 0.1 eV, so beside a steep edge they take in its tail.", "The rest of the states lies in shells that aren't named, such as most elements' outer s, or in no orbital, as between the atoms. Most metals' empty p shells aren't projected on, so their neighbours' counts and shares take in part of that weight.", "These states are calculated without spin–orbit coupling, which would split Ir 5d."], "values": {"filled_shells": {"Ti 3d": {"electrons_per_atom": 2.9, "centre_eV": -1.7, "lower_mark_eV": -4.4, "upper_mark_eV": -0.5}, "Ir 5d": {"electrons_per_atom": 8.0, "centre_eV": -3.75, "lower_mark_eV": -5.1, "upper_mark_eV": -2.1}, "Pd 4d": {"electrons_per_atom": 9.2, "centre_eV": -4.12, "lower_mark_eV": -5.0, "upper_mark_eV": -2.6}}, "states_at_the_fermi_level_per_eV_per_atom": 0.53, "mean_states_per_eV_per_atom_in_ranges_from_the_fermi_level": {"−1.5 to 0 eV": 1.0, "−0.3 to 0 eV": 0.51, "0 to 0.3 eV": 0.59, "0 to 1.5 eV": 1.26}, "shares_at_the_fermi_level_percent": {"Ti 3d": 63, "Pd 4d": 8, "Ir 5d": 8, "the rest": 22}, "states_at_the_fermi_level_per_eV_per_atom_of_its_element": {"Ti 3d": 0.49, "Ir 5d": 0.24, "Pd 4d": 0.25}}, "structure": {"cell": {"a": 3.06, "c": 9.987}, "sites": [["Ti", "2g", 0, 0, 0.3328], ["Ti", "2h", 0.5, 0.5, 0.1596], ["Ir", "1a", 0, 0, 0], ["Pd", "1d", 0.5, 0.5, 0.5]], "relaxed_in": "r²SCAN", "starting_structure": "a calculated one from the Open Quantum Materials Database"}, "ground_state": {"method": "r²SCAN", "program": "our DFT code", "energy_above_hull_meV_per_atom": 6, "magnetic_order": "none"}, "notes_on_the_results": {"notes": ["Within 1.5 eV of the Fermi level the density of states, per eV and atom and averaged over about 0.1 eV, is highest (2.58) at −0.90 eV. It stays above half of that from −1.08 to −0.73 eV. Within 1.5 eV of the Fermi level it is lowest (0.49) at −0.10 eV."]}, "run_times": {"this_property": ["Our DFT code, r²SCAN single point with density of states (6 atoms, 576 k-points, 3,087-point k-mesh for the density of states): 34 s on 4 vCPUs (AMD EPYC)."]}}